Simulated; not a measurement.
{"formula": "Sr2NiRuO6", "space_group": "I4/m", "property": "plasma frequency and Fermi velocity", "method": {"name": "r²SCAN+U (U = 2.4 eV on Ni)", "program": "The DFT code and BoltzTraP2 26.3.1", "known_error": "In our tests on 28 metals, its plasma frequencies missed the measured ones by 13% in the median and were mostly too high, most of all in the magnets Fe and FeSn, at 1.7 and 2.6 times the measured."}, "notes": ["BoltzTraP2 interpolated the bands from 242 irreducible k-points. The sums over the Fermi surface are at 300 K, without spin–orbit coupling. The plasma frequency is Drude's, unscreened. All electrons are taken to have one mean free path λ, which isn't calculated. Correlations that make electrons heavier are left out.", "These figures depend on the U, and this method can leave a real Mott insulator metallic.", "These are the figures of the magnetic order that is given, and can change much with that order.", "The remaining notes are on the crystal's structure and ground state.", "r²SCAN+U can choose the wrong magnetic order, or give one to a crystal that really has none."], "caution": "The crystal's structure or ground state is in some doubt; see the notes after the results.", "structure": {"cell": {"a": 5.502, "c": 7.936}, "sites": [["Sr", "4d", 0, 0.5, 0.25], ["Ni", "2a", 0, 0, 0], ["Ru", "2b", 0, 0, 0.5], ["O", "4e", 0, 0, 0.2575], ["O", "8h", 0.2231, 0.2917, 0]], "relaxed_in": "r²SCAN+U (U = 2.4 eV on Ni)", "starting_structure": "a calculated one from the Alexandria database"}, "values": {"plasma_frequency_eV": 1.61, "rms_fermi_velocity_1e5_m_per_s": 1.56, "resistivity_times_mean_free_path_1e-16_ohm_m2": 31.2, "lowest_plasma_frequency_eV": 1.6, "highest_plasma_frequency_eV": 1.62, "resistivity_times_mean_free_path_along_best_axis_1e-16_ohm_m2": 30.1, "resistivity_times_mean_free_path_along_worst_axis_1e-16_ohm_m2": 33.5, "spin_polarisation_of_current_percent": 100}, "ground_state": {"method": "r²SCAN+U", "program": "dft", "energy_above_hull_meV_per_atom": 8, "magnetic_order": "ferromagnetic"}, "notes_on_the_results": {"notes": ["The plasma frequency is 1.62 eV in the ab plane and 1.60 along c, with a root mean square of 1.61.", "The resistivity times λ is 30.1 × 10⁻¹⁶ Ω m² in the ab plane and 33.5 along c, with a harmonic mean of 31.2.", "The mean plasma frequency is 1.61 eV for the majority spin and 0.00 eV for the minority spin, which add in squares. In these sums the two spins have 0.49 and 0.00 states per eV and atom. With one relaxation time, the current's spin polarisation is 100%, in favour of the majority spin.", "The remaining notes are on the crystal's structure and ground state.", "The Ru ions lie on a symmetry axis and, by a rough count from the net moment, may have their d level partly filled. Uniform strains that split it led to no clearly lower state, but no run started from a Jahn–Teller distortion that alternates from ion to ion. So r²SCAN+U could have missed a gap that needs such a distortion, or an order of the orbitals or charges.", "The crystal comes out as a metal with its U, which suits insulators: a U favours moments, and an order of charges or orbitals that would open a gap can be missed.", "The ground state leaves out spin–orbit coupling, which is strong on Ru, and can change or remove the moments, and with them the order and any gap."]}, "run_times": {"this_property": ["r²SCAN+U single point with band energies, 3 runs (10 atoms, 1,024 k-points, spin-polarised): from 12 s (bands at 87 k-points) to 25 s (bands at 320 k-points) on 16 vCPUs (AMD EPYC), summing to 61 s.", "BoltzTraP2, band interpolation and Boltzmann transport, 2 runs (10 atoms, 5 bands): 3 s (242 irreducible k-points) and 4 s (87 irreducible k-points) on 4 vCPUs (AMD EPYC).", "Together these used 17 vCPU-minutes."]}}